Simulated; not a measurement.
{"formula": "C14H16S4", "space_group": "P-1", "property": "refractive index and optical absorption", "method": {"name": "r²SCAN+rVV10 by independent particles, moved to HSE06's gap, without excitons, local fields, phonons or spin–orbit coupling", "program": "dft", "known_error": "In our tests on three crystals of molecules or rare-gas atoms the refractive index was 6 to 9% too high, partly because their relaxed cells are denser than the measured ones."}, "notes": ["Local fields, which are strong in a molecule or a molecular ion, would lower the index most along its bonds, and can halve the birefringence.", "The onsets rest on HSE06's gap, which is too narrow in such crystals, and leave out excitons, which lower a real edge and so take back much of that error, or reverse it. In our two tests, that gap lay 0.3 and 0.4 eV above the measured edge of absorption.", "The remaining notes are on the crystal's structure and ground state.", "In a crystal of molecules, the gap in r²SCAN+rVV10 was typically 35 to 45% narrower than by G₀W₀ in our tests."], "structure": {"cell": {"a": 5.116, "b": 10.332, "c": 13.346, "alpha": 107.55, "beta": 98.89, "gamma": 89.58}, "sites": [["C", "2i", 0.0497, 0.2871, 0.1076], ["C", "2i", 0.0544, 0.9486, 0.516], ["C", "2i", 0.0462, 0.509, 0.2364], ["C", "2i", 0.0823, 0.4389, 0.1207], ["C", "2i", 0.1403, 0.5867, 0.7409], ["C", "2i", 0.1717, 0.7202, 0.8286], ["C", "2i", 0.2591, 0.5575, 0.6546], ["C", "2i", 0.2415, 0.9355, 0.3452], ["C", "2i", 0.3467, 0.9659, 0.1742], ["C", "2i", 0.3625, 0.8965, 0.2594], ["C", "2i", 0.4307, 0.2456, 0.8811], ["C", "2i", 0.4435, 0.1026, 0.8929], ["C", "2i", 0.459, 0.2217, 0.7641], ["C", "2i", 0.4443, 0.4367, 0.4837], ["H", "2i", -0.0749, 0.4677, 0.0669], ["H", "2i", 0.0279, 0.3884, 0.7506], ["H", "2i", -0.0052, 0.776, 0.9754], ["H", "2i", 0.1614, 0.8083, 0.799], ["H", "2i", 0.149, 0.9494, 0.1255], ["H", "2i", 0.2318, 0.2523, 0.1438], ["H", "2i", 0.2356, 0.52, 0.2903], ["H", "2i", 0.2488, 0.2956, 0.9014], ["H", "2i", 0.2525, 0.0484, 0.8581], ["H", "2i", 0.2653, 0.1936, 0.713], ["H", "2i", 0.2721, 0.4666, 0.103], ["H", "2i", 0.3659, 0.7276, 0.8788], ["H", "2i", 0.3817, 0.076, 0.2075], ["H", "2i", 0.4019, 0.6902, 0.0669], ["H", "2i", 0.4647, 0.6889, 0.2517], ["H", "2i", 0.5117, 0.8979, 0.0246], ["S", "2i", 0.0389, 0.0781, 0.3714], ["S", "2i", 0.2195, 0.3965, 0.5563], ["S", "2i", 0.2785, 0.85, 0.4431], ["S", "2i", 0.4636, 0.678, 0.6291]], "relaxed_in": "r²SCAN+rVV10", "starting_structure": "a measured one from the Crystallography Open Database"}, "values": {"refractive_index_at_long_wavelengths": 1.91, "electronic_permittivity": 3.63, "refractive_index_at_589_nm": 1.98, "refractive_index_at_589_nm_by_polarisation": {"at 37° from a": 1.77, "along b": 1.98, "at 33° from c": 2.16}, "birefringence_at_long_wavelengths": 0.338, "birefringence_at_589_nm": 0.395, "abbe_number": 15, "onset_of_direct_absorption_at_1_per_μm_eV": 3.2, "onset_above_band_gap_eV": 0.12, "onset_of_direct_absorption_at_10_per_μm_eV": 3.45, "direct_absorption_at_589_nm_per_μm": 0, "efficiency_of_an_ideal_solar_cell_0.5_μm_thick_by_direct_absorption_percent": 2.8}, "ground_state": {"method": "r²SCAN+rVV10", "program": "dft", "energy_above_hull_meV_per_atom": 156, "magnetic_order": "none"}, "notes_on_the_results": {"notes": ["Every transition is moved up by 0.89 eV, which makes the least direct gap 3.08 eV, as in HSE06. That is also its band gap.", "The transition across r²SCAN+rVV10's least direct gap, at Γ, is forbidden or nearly so: its Kane energy 2|p|²/m is under 0.01 eV. The first transition at that point whose mean Kane energy is 1 eV or more lies 2.21 eV higher.", "Some polarisation reaches 1 per μm at 3.16 eV, and at 3.45 eV all of them do, a spread of 0.29 eV. The first polarisation lies at 4° from b and the last at 28° from a, 87° apart.", "Up to 10 eV, the mean ε₂, smoothed by 0.1 eV, has 5 peaks, of which the lowest in energy and the most prominent are 2.0 at 4.0 eV, 1.7 at 4.9 eV, 3.0 at 6.4 eV and 4.1 at 9.3 eV.", "Sunlight (AM1.5G) offers 1.5 mA/cm² above the band gap of 3.08 eV, of which a film 500 nm thick on a mirror, with no reflection at its front, absorbs 1.1. With only the radiative loss of a perfect absorber with that gap, a film's efficiency would be 2.8%.", "The remaining notes are on the crystal's structure and ground state.", "Its volume ends 7% smaller than in the measured structure from which it began. The calculation leaves out thermal and zero-point expansion."]}, "run_times": {"this_property": ["HSE06 single point with band energies (68 atoms, 20 k-points, bands at 6 k-points): 72 s on 32 vCPUs (Intel Xeon).", "r²SCAN+rVV10 single point with independent-particle optics (68 atoms, 30 k-points, 258 bands, k·p interpolation between the k-points): 67 s on 16 vCPUs (Intel Xeon).", "r²SCAN+rVV10 single point with independent-particle optics (68 atoms, 30 k-points, 1 k-point for the optics, 88 empty bands): 65 s on 16 vCPUs (Intel Xeon).", "Together these used 74 vCPU-minutes."]}}